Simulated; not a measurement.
{"formula": "CoIr2", "space_group": "Cmcm", "property": "relaxed structure and formation energy", "method": {"name": "r²SCAN", "program": "dft", "known_error": "On magnetic metals in our tests, it missed measured formation enthalpies by 0.08 eV per atom and volumes by 2% on average. Its competing phases and elements may have used any of our builds. Put on one zero, their energies agreed within 0.13 meV per atom in nine of ten, but about one magnetic run in fifty ended in another state."}, "notes": ["A learned potential took the relaxation's first steps, and DFT finished it. No distortion of lower symmetry was looked for, except any that an order of spins or orbitals brings, so the crystal may be unstable against one.", "The values with spin–orbit coupling rest on a further run, with no atom moved and the spins started along c. All the others leave it out.", "The hull is built from a list of measured and predicted phases of these elements, in the same method. Most of those were relaxed by a learned potential and then loosely by DFT, which in a few left the potential's cell as it was.", "In our tests the cohesive energies of 22 transition metals missed by 0.4 eV per atom on average, and a compound carries its elements' errors in proportion.", "The states at the Fermi level are averaged over about 0.1 eV.", "A label such as Ir1 counts that element's sites, in the structure's order.", "The formation energy is relative to ferromagnetic fcc Co (lower in r²SCAN than its usual form) and fcc Ir.", "r²SCAN puts the magnetic metals Cr, Fe and Co too low in energy beside many of their compounds, so one that has been made can seem unstable, most of all where that element is among its competing phases. In our tests, the formation energies of CoSb, Co₂P, Zr₂Co, HfCo₂, FeGe, FeSi and Cr₃Si lay about 0.1 to 0.2 eV per atom above measured ones, but those of Pt's alloys with Cr or Fe (CrPt₃, FePt, FePt₃ and Fe₃Pt) lay about as far below.", "r²SCAN can give a metal moments that are too large, or that the real one lacks, and can choose the wrong order."], "values": {"formation_energy_eV_per_atom": 0.033, "energy_above_hull_meV_per_atom": 33, "cohesive_energy_eV_per_atom": 6.29, "band_gap_eV": 0.0, "states_at_fermi_level_per_eV_per_atom": 0.78, "unenhanced_sommerfeld_coefficient_mJ_per_K2_per_mol_of_atoms": 1.83, "density_g_per_cm3": 18.53, "volume_Å3_per_atom": 13.25, "magnetic_order": "antiferromagnetic", "kind_of_order_is_decided_in_this_method": true, "net_moment_μB_per_formula_unit": 0.0, "formation_energy_with_spin_orbit_eV_per_atom": 0.026, "band_gap_with_spin_orbit_eV": 0.0, "states_at_fermi_level_with_spin_orbit_per_eV_per_atom": 0.82, "dimensions_of_bonding": 3, "is_polar": false, "nearest_neighbours_Å": {"Co–Co": 2.58, "Co–Ir": 2.61, "Ir–Ir": 2.63}, "neighbours": {"Co": "2 Co at 2.58 Å and 10 Ir at 2.61 to 2.72 Å [cuboctahedron]", "Ir1": "6 Co (2 at 2.61 and 4 at 2.65 Å) and 6 Ir (2 at 2.63, 2 at 2.66 and 2 at 2.69 Å) [cuboctahedron]", "Ir2": "8 Ir (2 at 2.63, 4 at 2.65 and 2 at 2.69 Å) and 4 Co (2 at 2.68 and 2 at 2.72 Å) [cuboctahedron]"}, "lowest_mixture_of_other_formulas": [{"formula": "Ir", "share_of_atoms": 0.667}, {"formula": "Co", "share_of_atoms": 0.333}], "energy_above_that_mixture_meV_per_atom": 33}, "structure": {"cell": {"a": 3.738, "b": 11.285, "c": 3.768}, "sites": [["Co", "4c", 0, 0.0782, 0.25], ["Ir", "4c", 0, 0.417, 0.25], ["Ir", "4c", 0, 0.7531, 0.25]], "relaxed_in": "r²SCAN", "before_relaxation": {"source": "a calculated one from the Alexandria database", "space_group": "Cmcm", "cell": {"a": 3.736, "b": 11.381, "c": 3.773}, "sites": [["Co", "4c", 0, 0.0811, 0.25], ["Ir", "4c", 0, 0.4185, 0.25], ["Ir", "4c", 0, 0.7517, 0.25]]}}, "notes_on_the_results": {"notes": ["Another structure of this formula, one from Alexandria in space group Immm, lies 14 meV per atom above the crystal."]}, "run_times": {"relaxation_and_ground_state": ["The learned potential PET-OMat, first guess at the structure, which DFT may not use (6 atoms): 12 s on 4 vCPUs (AMD EPYC).", "r²SCAN single point, 10 runs: from 9 s (6 atoms, 400 k-points, light settings) to 37 s (6 atoms, 1,200 k-points, spin-polarised) on 4 vCPUs (AMD EPYC), summing to 3.5 min.", "r²SCAN single point, 8 runs (12 atoms, spin-polarised): from 10 s (320 k-points, light settings) to 28 s (640 k-points) on 16 vCPUs, summing to 2.4 min.", "r²SCAN relaxation, 5 runs (spin-polarised): from 16 s (6 atoms, 480 k-points, 7 steps) to 41 s (12 atoms, 640 k-points, 6 steps) on 16 vCPUs (AMD EPYC), summing to 1.9 min.", "r²SCAN single point with band energies (12 atoms, 640 k-points, bands at 382 k-points, spin-polarised): 56 s on 16 vCPUs (AMD EPYC).", "r²SCAN single point with density of states (12 atoms, 120 k-points, 960-point k-mesh for the density of states, spin-polarised): 28 s on 16 vCPUs (AMD EPYC).", "r²SCAN+SOC single point with density of states (12 atoms, 120 k-points, 960-point k-mesh for the density of states): 91 s on 16 vCPUs (AMD EPYC).", "Together these used 2.1 vCPU-hours."]}}